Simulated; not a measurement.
{"material": "amorphous Ti₀.₈Zr₀.₂O₂ on SiGe₃", "family": "amorphous insulators on silicon, germanium and other cubic channels", "design": {"channel": "SiGe3", "host": "Ti", "guest": "Zr", "share": 0.2, "nitrogen": 0}, "what": "one periodic stack of amorphous Ti₀.₈Zr₀.₂O₂ and SiGe₃(001), with two interfaces", "formula": "Ti32Zr8Ge64O96Si24", "method": "A stack is periodic, with two abrupt interfaces on SiGe₃(001), and has no native oxide, interlayer, hydrogen or fixed charge. The insulator has just enough extra anions to take the electrons of the faces' cut bonds. The channel is an unstrained, ordered cell of eight atoms, and not a random alloy. The insulator was melted and quenched between the faces by the learned potential PET-MAD, with every mass set to 25 u, under restraints that keep the channel whole, its back bonds free of anions, the anions apart and the film unpolarised. Then r²SCAN relaxed it for up to about eight steps at one k-point, with the channel's inner planes held, and lined up the two sides by the potentials at their atoms. The insulator's edges are medians over 6 cells of the glass alone, which PET-MAD quenched and r²SCAN relaxed. They are from PBE0 with 1/ε∞ of exact exchange, in one snapshot of PET-MAD's zero-point and 300 K vibrations. The channel's edges are HSE06's at r²SCAN's lattice, with the valence edge raised as spin–orbit coupling raises r²SCAN's. The code is our DFT code, but for the channel's lattice and spin–orbit shift and the glass's ε∞, which are VASP's.", "check_against_measurements": {"summary": "This method failed its check, against internal photoemission from one group on 12 channels and photoemission from seven groups on silicon. Between channels, a change in the insulator's conduction edge over the channel's valence edge was 0.68 eV off (root mean square), where 0.5 was allowed and predicting no change gives 0.70. A change of insulator was 0.69 eV off for electrons, against 0.64, and 0.87 for holes, against 0.92. Without silica, both were about twice as far off as predicting no change. Against internal photoemission, the conduction edges of insulators other than silica lay 0.5 eV too low on silicon, on average, and 0.5 eV too high on germanium. Barriers for holes were 0.7 eV too high on average, and Al₂O₃'s and HfO₂'s on silicon 0.9 to 2.3 eV too high. Nine of the alloy channels weren't compared, SiGe among them. The channel's gap, which the barrier for electrons subtracts, is unchecked, as are the density, the permittivity and the bonds.", "properties": {}}, "caveats": ["The potential feels no long-range field, and it sets where the ions near the interface end up, and so the interface's dipole. Melting eight pairs again in r²SCAN moved their mean barriers by up to 0.7 eV, and the standard errors leave that out.", "A stack has a gap if r²SCAN gives it over 0.3 eV at its one k-point. The others are averaged in, and the mean is unsound if they are the majority.", "By our own rule, a cell is partly crystallised if its cations' strongest Bragg peak is over half a perfect crystal's. Glassy ones have 0.15 to 0.4 of it, and some lie between.", "The hybrid's gaps of these glasses can miss those of real films by about 2 eV either way. Silica's is 9.9 eV against a measured 8.9 (Afanas'ev and Stesmans, 2000)."], "this_stack": {"electron_barrier_ev": 0.895, "hole_barrier_ev": 3.068, "r2scan_gap_at_one_k_point_ev": 0.973}, "mean_of_all_stacks": {"electron_barrier_ev": 0.874, "hole_barrier_ev": 3.089, "percent_with_a_gap": 90.0}, "partly_crystallised": false, "strongest_bragg_peak_of_the_cations": 0.277, "mean_atom_of_the_channel_faces": {"bonds_to_insulator_anions": 2.0, "bonds_to_insulator_cations": 0.0, "bonds_along_the_face": 0.0, "share_with_under_four_bonds": 0.0}, "largest_force_left_ev_angstrom": 0.066, "quench_ps": 14.1, "structure_from_learned_potential": {"lattice_angstrom": [[11.229, 0.0, 0.0], [0.0, 11.229, 0.0], [0.0, 0.0, 31.306]], "sites_fractional": [["Ge", 0.0279, 0.0293, 0.4477], ["Ge", 0.2295, 0.24, 0.4394], ["Ge", 0.9842, 0.4853, 0.4447], ["Ge", 0.2815, 0.7687, 0.4488], ["Ge", 0.4855, 0.9886, 0.4488], ["Ge", 0.7699, 0.2805, 0.4557], ["Ge", 0.5323, 0.5338, 0.4462], ["Ge", 0.7464, 0.7373, 0.4452], ["Ge", 0.3763, 0.1226, 0.4014], ["Ge", 0.3808, 0.6281, 0.4015], ["Ge", 0.8707, 0.1317, 0.4071], ["Ge", 0.8741, 0.6216, 0.3995], ["Si", 0.1212, 0.3801, 0.3984], ["Si", 0.1325, 0.8782, 0.4056], ["Si", 0.6346, 0.3812, 0.4054], ["Si", 0.6319, 0.8835, 0.4048], ["Si", 0.2497, 0.9982, 0.3588], ["Si", 0.2519, 0.5027, 0.359], ["Si", 0.7524, 0.0041, 0.3608], ["Si", 0.7489, 0.4979, 0.3577], ["Ge", 0.9966, 0.2503, 0.3584], ["Ge", 0.0054, 0.7544, 0.3605], ["Ge", 0.5056, 0.2553, 0.361], ["Ge", 0.5073, 0.7576, 0.3591], ["Ge", 0.1264, 0.1236, 0.3138], ["Ge", 0.3736, 0.3764, 0.3138], ["Ge", 0.1264, 0.6236, 0.3138], ["Ge", 0.3736, 0.8764, 0.3138], ["Ge", 0.6264, 0.1236, 0.3138], ["Ge", 0.8736, 0.3764, 0.3138], ["Ge", 0.6264, 0.6236, 0.3138], ["Ge", 0.8736, 0.8764, 0.3138], ["Ge", 0.0014, 0.9986, 0.268], ["Ge", 0.2486, 0.2514, 0.268], ["Ge", 0.0014, 0.4986, 0.268], ["Ge", 0.2486, 0.7514, 0.268], ["Ge", 0.5014, 0.9986, 0.268], ["Ge", 0.7486, 0.2514, 0.268], ["Ge", 0.5014, 0.4986, 0.268], ["Ge", 0.7486, 0.7514, 0.268], ["Ge", 0.3736, 0.1236, 0.2232], ["Ge", 0.3736, 0.6236, 0.2232], ["Ge", 0.8736, 0.1236, 0.2232], ["Ge", 0.8736, 0.6236, 0.2232], ["Si", 0.1264, 0.3764, 0.2232], ["Si", 0.1264, 0.8764, 0.2232], ["Si", 0.6264, 0.3764, 0.2232], ["Si", 0.6264, 0.8764, 0.2232], ["Si", 0.2486, 0.9986, 0.1793], ["Si", 0.2486, 0.4986, 0.1793], ["Si", 0.7486, 0.9986, 0.1793], ["Si", 0.7486, 0.4986, 0.1793], ["Ge", 0.0014, 0.2514, 0.1793], ["Ge", 0.0014, 0.7514, 0.1793], ["Ge", 0.5014, 0.2514, 0.1793], ["Ge", 0.5014, 0.7514, 0.1793], ["Ge", 0.1264, 0.1236, 0.1345], ["Ge", 0.3736, 0.3764, 0.1345], ["Ge", 0.1264, 0.6236, 0.1345], ["Ge", 0.3736, 0.8764, 0.1345], ["Ge", 0.6264, 0.1236, 0.1345], ["Ge", 0.8736, 0.3764, 0.1345], ["Ge", 0.6264, 0.6236, 0.1345], ["Ge", 0.8736, 0.8764, 0.1345], ["Ge", 0.0058, 0.9969, 0.084], ["Ge", 0.2449, 0.2516, 0.0875], ["Ge", 0.9964, 0.503, 0.0884], ["Ge", 0.2465, 0.7513, 0.0853], ["Ge", 0.499, 0.001, 0.0905], ["Ge", 0.7543, 0.2464, 0.0904], ["Ge", 0.4983, 0.5011, 0.0888], ["Ge", 0.7488, 0.7519, 0.0886], ["Ge", 0.3669, 0.1158, 0.0453], ["Ge", 0.3695, 0.6157, 0.041], ["Ge", 0.873, 0.1243, 0.0413], ["Ge", 0.86, 0.6202, 0.0425], ["Si", 0.1214, 0.3802, 0.0443], ["Si", 0.1275, 0.8738, 0.0346], ["Si", 0.6256, 0.3703, 0.0506], ["Si", 0.6286, 0.8835, 0.0474], ["Si", 0.2824, 0.9804, 0.9945], ["Si", 0.2199, 0.5125, 0.9976], ["Si", 0.7221, 0.023, 0.0016], ["Si", 0.744, 0.4753, 0.0032], ["Ge", 0.9705, 0.2862, 0.9989], ["Ge", 0.0019, 0.7173, 0.9929], ["Ge", 0.5157, 0.2317, 0.0076], ["Ge", 0.4919, 0.7693, 0.0049], ["O", 0.515, 0.7293, 0.8719], ["Ti", 0.5498, 0.1531, 0.6469], ["O", 0.0842, 0.4868, 0.8846], ["O", 0.8361, 0.7759, 0.4894], ["O", 0.9614, 0.1934, 0.6317], ["O", 0.7067, 0.2362, 0.504], ["Ti", 0.0858, 0.1662, 0.5948], ["Ti", 0.601, 0.6395, 0.745], ["O", 0.7581, 0.5868, 0.7513], ["O", 0.5525, 0.7376, 0.9537], ["O", 0.2563, 0.8314, 0.7889], ["O", 0.2432, 0.4913, 0.5513], ["O", 0.3835, 0.8787, 0.4659], ["O", 0.6361, 0.6402, 0.4655], ["Ti", 0.8743, 0.2447, 0.6763], ["O", 0.0704, 0.6813, 0.7769], ["Ti", 0.4131, 0.8268, 0.6837], ["O", 0.676, 0.2055, 0.9029], ["O", 0.7484, 0.6436, 0.8923], ["O", 0.4359, 0.481, 0.8965], ["O", 0.2126, 0.6958, 0.6114], ["Ti", 0.5935, 0.8378, 0.8341], ["Ti", 0.7404, 0.0285, 0.701], ["O", 0.8703, 0.6265, 0.6749], ["O", 0.0163, 0.2766, 0.9451], ["O", 0.4205, 0.1486, 0.7643], ["O", 0.1645, 0.7112, 0.8629], ["O", 0.2471, 0.0277, 0.8279], ["O", 0.6405, 0.5235, 0.6832], ["O", 0.6109, 0.2264, 0.8275], ["O", 0.2917, 0.9178, 0.6431], ["O", 0.245, 0.4612, 0.9511], ["O", 0.4762, 0.294, 0.9588], ["O", 0.4965, 0.5178, 0.7512], ["Ti", 0.0129, 0.3361, 0.8917], ["O", 0.8537, 0.823, 0.7401], ["Ti", 0.1604, 0.8528, 0.6038], ["O", 0.7507, 0.8355, 0.8278], ["O", 0.3844, 0.1327, 0.6735], ["O", 0.2492, 0.5246, 0.8292], ["Ti", 0.5722, 0.6603, 0.6387], ["O", 0.0294, 0.5479, 0.5683], ["Ti", 0.12, 0.4352, 0.5871], ["O", 0.7723, 0.979, 0.9562], ["O", 0.5592, 0.7363, 0.6973], ["O", 0.6403, 0.4289, 0.8756], ["O", 0.8861, 0.3825, 0.47], ["O", 0.074, 0.8963, 0.7225], ["Ti", 0.5623, 0.1171, 0.7898], ["O", 0.802, 0.3874, 0.6519], ["O", 0.2853, 0.3314, 0.4798], ["O", 0.4443, 0.7458, 0.6299], ["O", 0.0958, 0.6786, 0.6933], ["O", 0.0574, 0.573, 0.4835], ["Ti", 0.6393, 0.3967, 0.6349], ["O", 0.073, 0.2926, 0.5611], ["O", 0.9778, 0.9841, 0.4985], ["Ti", 0.9275, 0.318, 0.7844], ["Ti", 0.4404, 0.4335, 0.7058], ["Ti", 0.4289, 0.8167, 0.9145], ["O", 0.455, 0.0971, 0.5988], ["O", 0.0378, 0.8646, 0.6352], ["Ti", 0.3443, 0.9742, 0.781], ["O", 0.3188, 0.9065, 0.887], ["O", 0.0962, 0.9704, 0.8859], ["Zr", 0.508, 0.3047, 0.8977], ["Ti", 0.7454, 0.32, 0.8553], ["O", 0.3017, 0.7269, 0.7061], ["Ti", 0.7301, 0.9093, 0.6087], ["Ti", 0.1371, 0.6276, 0.5295], ["Zr", 0.9403, 0.79, 0.6853], ["O", 0.7218, 0.1772, 0.6747], ["O", 0.5296, 0.3163, 0.6732], ["Ti", 0.8969, 0.5912, 0.8954], ["O", 0.6738, 0.759, 0.6111], ["Zr", 0.5858, 0.1595, 0.5435], ["O", 0.3908, 0.8861, 0.9786], ["Ti", 0.3103, 0.0718, 0.6214], ["Zr", 0.9926, 0.0744, 0.8465], ["Zr", 0.8983, 0.7789, 0.799], ["Zr", 0.5905, 0.5883, 0.9108], ["Ti", 0.2965, 0.1848, 0.7201], ["O", 0.1133, 0.2035, 0.8731], ["O", 0.4751, 0.4904, 0.4956], ["O", 0.2238, 0.0524, 0.7491], ["O", 0.8123, 0.9137, 0.6621], ["O", 0.414, 0.9247, 0.729], ["O", 0.0008, 0.1518, 0.7834], ["O", 0.1752, 0.0197, 0.583], ["O", 0.8524, 0.3897, 0.9884], ["O", 0.8587, 0.8895, 0.5736], ["O", 0.3196, 0.3419, 0.726], ["O", 0.246, 0.0624, 0.9549], ["Ti", 0.9351, 0.8508, 0.5267], ["O", 0.256, 0.6974, 0.4975], ["O", 0.0179, 0.9044, 0.8152], ["O", 0.583, 0.5173, 0.6048], ["O", 0.5022, 0.9722, 0.8113], ["O", 0.3825, 0.2027, 0.8767], ["O", 0.6158, 0.116, 0.9899], ["O", 0.7827, 0.3685, 0.8009], ["O", 0.1314, 0.6256, 0.9967], ["O", 0.1269, 0.1913, 0.7045], ["O", 0.9092, 0.2492, 0.8497], ["O", 0.4477, 0.2808, 0.5441], ["Zr", 0.2521, 0.0918, 0.8902], ["O", 0.1323, 0.1378, 0.4649], ["O", 0.9015, 0.0941, 0.7089], ["Ti", 0.0598, 0.0755, 0.7342], ["O", 0.3733, 0.5315, 0.6688], ["Ti", 0.3675, 0.3989, 0.522], ["O", 0.6, 0.0019, 0.665], ["O", 0.2161, 0.2115, 0.6219], ["O", 0.9595, 0.6801, 0.9399], ["O", 0.0323, 0.4267, 0.7989], ["O", 0.5882, 0.9428, 0.89], ["Ti", 0.2213, 0.6093, 0.6598], ["Ti", 0.7094, 0.0413, 0.9052], ["Ti", 0.1657, 0.7703, 0.7404], ["O", 0.6661, 0.0266, 0.5775], ["O", 0.5283, 0.0569, 0.4959], ["O", 0.8655, 0.4243, 0.8928], ["O", 0.3333, 0.6953, 0.9257], ["O", 0.6248, 0.254, 0.604], ["O", 0.6601, 0.5192, 0.9651], ["O", 0.5666, 0.7398, 0.7878], ["O", 0.8336, 0.0327, 0.8698], ["Ti", 0.8032, 0.5074, 0.7017], ["O", 0.0791, 0.785, 0.5476], ["O", 0.897, 0.3542, 0.7241], ["Zr", 0.2677, 0.5542, 0.8948], ["Ti", 0.1756, 0.8651, 0.8479], ["Ti", 0.1, 0.5664, 0.8224], ["O", 0.9386, 0.6398, 0.8414], ["O", 0.6774, 0.0614, 0.7533], ["O", 0.1478, 0.473, 0.6431]]}, "structure_after_r2scan": {"lattice_angstrom": [[11.229, 0.0, 0.0], [0.0, 11.229, 0.0], [0.0, 0.0, 31.306]], "sites_fractional": [["Ge", 0.0263, 0.0281, 0.4469], ["Ge", 0.2251, 0.2371, 0.4388], ["Ge", 0.9822, 0.4814, 0.4427], ["Ge", 0.2783, 0.7694, 0.4489], ["Ge", 0.4854, 0.9829, 0.4484], ["Ge", 0.7699, 0.2805, 0.4532], ["Ge", 0.5288, 0.534, 0.445], ["Ge", 0.7414, 0.7354, 0.445], ["Ge", 0.3769, 0.1221, 0.4028], ["Ge", 0.3759, 0.6273, 0.4019], ["Ge", 0.8697, 0.1292, 0.4067], ["Ge", 0.8725, 0.622, 0.3998], ["Si", 0.1203, 0.3773, 0.3976], ["Si", 0.1318, 0.8782, 0.4059], ["Si", 0.6328, 0.3819, 0.4052], ["Si", 0.6305, 0.8812, 0.4044], ["Si", 0.2503, 0.9987, 0.3589], ["Si", 0.2504, 0.5012, 0.3582], ["Si", 0.751, 0.0023, 0.36], ["Si", 0.7483, 0.4981, 0.3573], ["Ge", 0.995, 0.2485, 0.3576], ["Ge", 0.0051, 0.7544, 0.36], ["Ge", 0.5048, 0.2546, 0.3605], ["Ge", 0.505, 0.7555, 0.3588], ["Ge", 0.1264, 0.1236, 0.3138], ["Ge", 0.3736, 0.3764, 0.3138], ["Ge", 0.1264, 0.6236, 0.3138], ["Ge", 0.3736, 0.8764, 0.3138], ["Ge", 0.6264, 0.1236, 0.3138], ["Ge", 0.8736, 0.3764, 0.3138], ["Ge", 0.6264, 0.6236, 0.3138], ["Ge", 0.8736, 0.8764, 0.3138], ["Ge", 0.0014, 0.9986, 0.268], ["Ge", 0.2486, 0.2514, 0.268], ["Ge", 0.0014, 0.4986, 0.268], ["Ge", 0.2486, 0.7514, 0.268], ["Ge", 0.5014, 0.9986, 0.268], ["Ge", 0.7486, 0.2514, 0.268], ["Ge", 0.5014, 0.4986, 0.268], ["Ge", 0.7486, 0.7514, 0.268], ["Ge", 0.3736, 0.1236, 0.2232], ["Ge", 0.3736, 0.6236, 0.2232], ["Ge", 0.8736, 0.1236, 0.2232], ["Ge", 0.8736, 0.6236, 0.2232], ["Si", 0.1264, 0.3764, 0.2232], ["Si", 0.1264, 0.8764, 0.2232], ["Si", 0.6264, 0.3764, 0.2232], ["Si", 0.6264, 0.8764, 0.2232], ["Si", 0.2486, 0.9986, 0.1793], ["Si", 0.2486, 0.4986, 0.1793], ["Si", 0.7486, 0.9986, 0.1793], ["Si", 0.7486, 0.4986, 0.1793], ["Ge", 0.0014, 0.2514, 0.1793], ["Ge", 0.0014, 0.7514, 0.1793], ["Ge", 0.5014, 0.2514, 0.1793], ["Ge", 0.5014, 0.7514, 0.1793], ["Ge", 0.1264, 0.1236, 0.1345], ["Ge", 0.3736, 0.3764, 0.1345], ["Ge", 0.1264, 0.6236, 0.1345], ["Ge", 0.3736, 0.8764, 0.1345], ["Ge", 0.6264, 0.1236, 0.1345], ["Ge", 0.8736, 0.3764, 0.1345], ["Ge", 0.6264, 0.6236, 0.1345], ["Ge", 0.8736, 0.8764, 0.1345], ["Ge", 0.0067, 0.9957, 0.0848], ["Ge", 0.2471, 0.2488, 0.088], ["Ge", 0.9979, 0.5011, 0.0885], ["Ge", 0.248, 0.7482, 0.0856], ["Ge", 0.5007, 0.0002, 0.0904], ["Ge", 0.7553, 0.2444, 0.0905], ["Ge", 0.5003, 0.4986, 0.0893], ["Ge", 0.7505, 0.7505, 0.0892], ["Ge", 0.37, 0.1159, 0.0443], ["Ge", 0.3724, 0.612, 0.0408], ["Ge", 0.8745, 0.1217, 0.041], ["Ge", 0.8607, 0.618, 0.0427], ["Si", 0.1235, 0.3767, 0.0445], ["Si", 0.1276, 0.8708, 0.0355], ["Si", 0.6259, 0.3671, 0.0504], ["Si", 0.6311, 0.8812, 0.0472], ["Si", 0.2828, 0.9739, 0.9966], ["Si", 0.2224, 0.5088, 0.9984], ["Si", 0.7242, 0.02, 0.0014], ["Si", 0.7469, 0.4715, 0.0044], ["Ge", 0.9719, 0.2846, 0.0002], ["Ge", 0.0057, 0.7124, 0.9943], ["Ge", 0.5198, 0.2298, 0.0059], ["Ge", 0.4944, 0.7655, 0.0064], ["O", 0.5155, 0.7217, 0.8731], ["Ti", 0.5486, 0.1389, 0.6381], ["O", 0.0869, 0.4752, 0.8846], ["O", 0.8259, 0.7759, 0.491], ["O", 0.953, 0.1934, 0.6294], ["O", 0.7044, 0.2351, 0.5016], ["Ti", 0.0734, 0.1637, 0.5908], ["Ti", 0.5819, 0.6309, 0.743], ["O", 0.7363, 0.5724, 0.7496], ["O", 0.5514, 0.7321, 0.9545], ["O", 0.2513, 0.8252, 0.7877], ["O", 0.232, 0.4894, 0.5501], ["O", 0.3833, 0.8751, 0.4668], ["O", 0.6299, 0.6406, 0.4656], ["Ti", 0.8656, 0.243, 0.6738], ["O", 0.0726, 0.6707, 0.7776], ["Ti", 0.3977, 0.8204, 0.6802], ["O", 0.6873, 0.1978, 0.9005], ["O", 0.7517, 0.6363, 0.894], ["O", 0.4373, 0.4722, 0.8948], ["O", 0.1981, 0.6898, 0.6108], ["Ti", 0.588, 0.8283, 0.8333], ["Ti", 0.7304, 0.032, 0.7008], ["O", 0.852, 0.6222, 0.6732], ["O", 0.0174, 0.268, 0.946], ["O", 0.4183, 0.1393, 0.7619], ["O", 0.1697, 0.7007, 0.8628], ["O", 0.2499, 0.0149, 0.829], ["O", 0.6239, 0.5204, 0.6806], ["O", 0.5939, 0.2224, 0.8298], ["O", 0.2808, 0.9119, 0.6394], ["O", 0.2473, 0.4553, 0.952], ["O", 0.4872, 0.2867, 0.9554], ["O", 0.4764, 0.5098, 0.7472], ["Ti", 0.016, 0.3243, 0.8924], ["O", 0.8577, 0.7995, 0.742], ["Ti", 0.1463, 0.8477, 0.6022], ["O", 0.7445, 0.8198, 0.8264], ["O", 0.3782, 0.1225, 0.6692], ["O", 0.2481, 0.5104, 0.8288], ["Ti", 0.5653, 0.6603, 0.6365], ["O", 0.0164, 0.5456, 0.5658], ["Ti", 0.1053, 0.4306, 0.5833], ["O", 0.7738, 0.9743, 0.9558], ["O", 0.5436, 0.7324, 0.6956], ["O", 0.6455, 0.4231, 0.8767], ["O", 0.8856, 0.3806, 0.4694], ["O", 0.0703, 0.892, 0.7213], ["Ti", 0.5561, 0.1135, 0.7904], ["O", 0.788, 0.3839, 0.6506], ["O", 0.2727, 0.3356, 0.4791], ["O", 0.4343, 0.7393, 0.6269], ["O", 0.0816, 0.6694, 0.694], ["O", 0.053, 0.5727, 0.4816], ["Ti", 0.627, 0.396, 0.6314], ["O", 0.0561, 0.289, 0.5569], ["O", 0.971, 0.9826, 0.4976], ["Ti", 0.9231, 0.3087, 0.7816], ["Ti", 0.4278, 0.4237, 0.7008], ["Ti", 0.425, 0.8027, 0.9165], ["O", 0.4371, 0.096, 0.593], ["O", 0.0254, 0.8579, 0.6347], ["Ti", 0.3393, 0.9697, 0.7801], ["O", 0.3191, 0.8965, 0.8889], ["O", 0.0962, 0.961, 0.8851], ["Zr", 0.5085, 0.296, 0.8937], ["Ti", 0.7522, 0.3123, 0.8581], ["O", 0.289, 0.7184, 0.7033], ["Ti", 0.722, 0.9152, 0.6119], ["Ti", 0.1274, 0.6271, 0.5278], ["Zr", 0.9308, 0.78, 0.685], ["O", 0.714, 0.173, 0.6706], ["O", 0.5186, 0.3107, 0.6677], ["Ti", 0.8995, 0.5827, 0.8971], ["O", 0.6671, 0.7655, 0.6113], ["Zr", 0.5811, 0.1634, 0.5397], ["O", 0.3893, 0.8785, 0.98], ["Ti", 0.2973, 0.0703, 0.6185], ["Zr", 0.9965, 0.0681, 0.8445], ["Zr", 0.8994, 0.7686, 0.8015], ["Zr", 0.5936, 0.5793, 0.9116], ["Ti", 0.2934, 0.1709, 0.7169], ["O", 0.1155, 0.1931, 0.8732], ["O", 0.4626, 0.4961, 0.4941], ["O", 0.2136, 0.0574, 0.7531], ["O", 0.8033, 0.9103, 0.665], ["O", 0.3903, 0.92, 0.7254], ["O", 0.9963, 0.1465, 0.7811], ["O", 0.1568, 0.0148, 0.5819], ["O", 0.856, 0.3889, 0.9879], ["O", 0.8419, 0.9089, 0.573], ["O", 0.3102, 0.328, 0.7217], ["O", 0.2454, 0.0534, 0.9563], ["Ti", 0.9216, 0.8555, 0.527], ["O", 0.2465, 0.7033, 0.4987], ["O", 0.019, 0.8951, 0.8146], ["O", 0.5728, 0.5211, 0.6021], ["O", 0.4972, 0.964, 0.8088], ["O", 0.3762, 0.1943, 0.878], ["O", 0.6192, 0.1129, 0.9894], ["O", 0.7787, 0.3476, 0.8009], ["O", 0.1359, 0.6229, 0.9966], ["O", 0.1284, 0.1661, 0.6963], ["O", 0.9126, 0.2398, 0.851], ["O", 0.4448, 0.2798, 0.5377], ["Zr", 0.2515, 0.0796, 0.8923], ["O", 0.129, 0.1364, 0.4656], ["O", 0.893, 0.0965, 0.7077], ["Ti", 0.0557, 0.0657, 0.7311], ["O", 0.3524, 0.5205, 0.6657], ["Ti", 0.3589, 0.4014, 0.5199], ["O", 0.5907, 0.9966, 0.6664], ["O", 0.2071, 0.2128, 0.6155], ["O", 0.9622, 0.6711, 0.9412], ["O", 0.0263, 0.4185, 0.7978], ["O", 0.597, 0.9399, 0.8856], ["Ti", 0.2019, 0.5989, 0.6581], ["Ti", 0.7173, 0.0321, 0.9035], ["Ti", 0.1608, 0.7634, 0.7398], ["O", 0.6483, 0.0479, 0.5895], ["O", 0.5337, 0.0451, 0.4964], ["O", 0.8682, 0.4157, 0.8928], ["O", 0.3316, 0.6822, 0.9274], ["O", 0.6147, 0.2612, 0.5986], ["O", 0.6614, 0.5156, 0.9664], ["O", 0.5529, 0.7303, 0.7869], ["O", 0.8401, 0.0188, 0.8675], ["Ti", 0.787, 0.5012, 0.6998], ["O", 0.0618, 0.783, 0.5477], ["O", 0.8875, 0.3515, 0.7224], ["Zr", 0.2687, 0.5424, 0.8945], ["Ti", 0.1766, 0.8554, 0.8476], ["Ti", 0.0999, 0.5539, 0.8219], ["O", 0.9416, 0.6296, 0.8427], ["O", 0.6759, 0.0649, 0.7545], ["O", 0.1257, 0.466, 0.6404]]}, "definitions": "The barrier for holes is the channel's valence edge less the insulator's, and that for electrons is the insulator's conduction edge less the channel's. By our own rule, the glass's valence edge passes over one filled level for every 20 anions, which in oxides usually puts it 0.2 to 0.7 eV under the highest, and with nitrogen can put it further. Its conduction edge passes over up to as many empty levels that are spread over fewer than ten atoms.", "run_times": ["r²SCAN and HSE06 on the channel's crystal in our DFT code (8 atoms): 227 s on 16 vCPUs (AMD EPYC).", "melt, quench and vibrations of the glass with PET-MAD, 6 runs (105 atoms): 916 to 2,461 s each on 4 vCPUs (AMD EPYC, Intel Xeon).", "r²SCAN relaxation of the glass in our DFT code, 6 runs (105 atoms): 199 to 940 s each on 16 vCPUs (AMD EPYC, Intel Xeon).", "levels of the glass in our DFT code, once with HSE06 and twice with dielectric-dependent PBE0, 6 runs (105 atoms): 274 to 733 s each on 16 vCPUs (AMD EPYC, Intel Xeon).", "melt and quench of the insulator on the channel with PET-MAD, 10 runs (224 atoms): 1,045 to 4,092 s each on 16 vCPUs (AMD EPYC).", "r²SCAN relaxation of the stack in our DFT code, 10 runs (224 atoms): 155 to 643 s each on 16 vCPUs (AMD EPYC, Intel Xeon)."]}